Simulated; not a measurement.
{"formula": "Zr5GeSb3", "space_group": "P6_3/mcm", "property": "surface energy and work function", "of": {"face": "(1 0 -1 1)", "termination": "half a plane of Zr2Ge, with Sb at 0.67 Å beneath it as cut"}, "method": {"name": "r²SCAN on a slab", "program": "dft", "known_error": "In our r²SCAN tests, work functions were 0.2 eV too low on average and up to 0.7 (37 faces of 16 crystals), and five elements' mean surface energies within 21% of measurement; compounds' are untested."}, "notes": ["The surface stress is rough: in our test on one face of a metal, it went from 0.8 to 1.9 N/m with the mesh and the thickness.", "The cut leaves half of one plane on each side, and a face that ends in a whole plane can have very different values.", "The cut breaks 20.6 Zr–Sb (2.96 to 3.14 Å), 19.4 Zr–Zr (2.93 to 3.72 Å) and 3.6 Zr–Ge (2.72 Å) bonds per nm², for the two new faces together.", "The slab is bare and stoichiometric. A learned potential (PET-OMat) chose its cut and starting positions, from which r²SCAN relaxed it. A reconstruction may have been missed, and no other thickness was tried.", "The values leave out spin–orbit coupling."], "values": {"surface_energy_J_per_m2": 1.35, "work_function_eV": 3.88, "tensile_surface_stress_averaged_over_directions_N_per_m": 1.6, "outer_atoms_move_out_from_slab_middle_A": {"Zr": -0.34, "Ge": 0.37}}, "structure": {"cell": {"a": 8.666, "c": 5.867}, "sites": [["Zr", "4d", "1/3", "2/3", 0], ["Zr", "6g", 0.2643, 0, 0.25], ["Ge", "2b", 0, 0, 0], ["Sb", "6g", 0.6057, 0, 0.25]], "relaxed_in": "r²SCAN", "starting_structure": "a calculated one from the Materials Project", "slab": {"atoms": 108, "thickness_A": 13.9, "surface_cell": {"a": 10.47, "b": 16.12, "gamma": 78.2}}}, "ground_state": {"method": "r²SCAN", "program": "dft", "energy_above_hull_meV_per_atom": 0, "magnetic_order": "none"}, "run_times": {"this_property": ["The learned potential PET-OMat, first guess at the structure, which DFT may not use (18 atoms): 9 s on 4 vCPUs (AMD EPYC).", "The learned potential PET-OMat, screening and relaxations of candidate slabs, 3 runs (at most 112 atoms): from 57 s (1 face) to 3.7 min (11 faces) on 16 vCPUs (AMD EPYC), summing to 6.5 min.", "r²SCAN relaxation in a fixed cell, 4 runs (cell with vacuum): from 41 s (36 atoms, 35 k-points, 4 steps) to 6.4 min (108 atoms, 12 k-points, 7 steps) on 16 vCPUs (AMD EPYC), summing to 11 min.", "r²SCAN single point, 8 runs: from 20 s (18 atoms, 588 k-points) to 5.3 min (108 atoms, 24 k-points, cell with vacuum) on 16 vCPUs (AMD EPYC), summing to 14 min.", "Together these used 8.3 vCPU-hours.", "These runs were for 4 cuts of its faces together."]}}